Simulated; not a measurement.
{"formula": "CdCr2S4", "space_group": "Fd-3m", "property": "sound speeds, the Debye temperature, and rough estimates of the thermal conductivity", "method": {"name": "Christoffel's equation for sound, starting from the crystal as relaxed in BLYP", "program": "dft", "run_in": "BLYP", "by_quantity": ["Debye temperature, longitudinal speed of sound, transverse speed of sound: BLYP, from the elastic constants"], "in_general": "The elastic constants, from strained cells in the ground state's own method, give the speeds and the Debye temperature. Cahill's model gives the conductivity of a glass, and Slack's formula a rough one for the crystal, with no scattering calculated and the anharmonicity guessed from Poisson's ratio. In our test on 51 measured crystals, with r²SCAN's elastic constants, Slack's was typically off by a factor of 2.6, either way. The ground state's own program gives the stresses. Our own scripts fit the elastic constants to them, and apply the published formulas."}, "values": {"longitudinal_sound_speed_of_a_polycrystal_in_km/s": 5.4, "shear_sound_speed_of_a_polycrystal_in_km/s": 2.86, "Debye_mean_of_the_sound_speeds_in_km/s": 3.18, "highest_sound_speed_in_any_direction_in_km/s": 5.67, "lowest_sound_speed_in_any_direction_in_km/s": 2.4, "acoustic_impedance_of_a_polycrystal_in_MRayl": 21.3, "Debye_temperature_from_the_elastic_constants_in_K": 345, "least_lattice_thermal_conductivity_at_300_K_by_Cahill's_model_in_W/(m_K)": 0.75, "lattice_thermal_conductivity_at_300_K_by_Slack's_formula_in_W/(m_K)": 3.1}, "structure": {"origin_choice": 2, "cell": {"a": 10.503}, "sites": [["Cd", "8a", 0.125, 0.125, 0.125], ["Cr", "16d", 0.5, 0.5, 0.5], ["S", "32e", 0.266, 0.266, 0.266]], "relaxed_in": "BLYP", "starting_structure": "a measured one from the Crystallography Open Database"}, "notes_on_the_results": {"notes": ["Sound, from the elastic constants by the DFT code's BLYP: in a polycrystal 5.40 km/s lengthwise and 2.86 in shear, from a bulk modulus of 72.0 GPa, a shear modulus of 32.4 GPa and a density of 3.95 g/cm³. Its acoustic impedance is 21.3 MRayl.", "The three waves' speeds in km/s are 5.09, 3.23 and 3.23 along a. Over all directions they range from 2.40 to 5.67.", "Debye temperature: 345 K, from a mean speed of 3.18 km/s, which is over the single crystal's directions and weights the slowest waves most.", "Cahill's model gives 0.75 W/(m K) at 300 K for the conductivity that its lattice would have as a glass, which is roughly the least that it could have.", "Slack's formula gives 3.1 W/(m K) at 300 K, for 14 atoms in the primitive cell and a Grüneisen parameter of 1.80, which is only guessed from Poisson's ratio, 0.30. No scattering of phonons was calculated."]}, "run_times": {"this_calculation": ["BLYP relaxation in a fixed cell for the elastic constants, 3 runs (14 atoms, 6×6×6 k-mesh, spin-polarised): from 4 s (1 step) to 47 s (4 steps) on 16 vCPUs (AMD EPYC), summing to 80 s."]}}